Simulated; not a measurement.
{"formula": "RbNTeO3F4", "space_group": "P-1", "property": "effective masses", "method": {"name": "r²SCAN without spin–orbit coupling or phonons, as the bare bands' conductivity masses, averaged over each edge's carriers at 300 K", "program": "The DFT code and BoltzTraP2 26.3.1"}, "notes": ["A carrier's mass is the harmonic mean over directions.", "The distance to the next band is the least at one k-point, among the states within 0.1 eV of the edge.", "A density-of-states mass gives the effective density of states at 300 K, and can lie under the conductivity mass where a band isn't parabolic.", "Spin–orbit coupling on its heavy atoms can change the masses markedly.", "Values are capped at 50 mₑ. A heavier mass is only rough, and the interpolation's noise can make it far too light.", "Coordinates of k are in the reciprocal axes of the conventional cell.", "The remaining notes are on the crystal's structure and ground state.", "The gap in r²SCAN is typically 20 to 30% too narrow, by our tests."], "caution": "Some of these results are doubtful; see the notes after them.", "values": {"electron_mass_mₑ": 7.9, "electron_masses_by_direction_mₑ": {"at 9° from [1−11]": 3.6, "at 15° from [1−1−1]": 12, "at 15° from [110]": 48}, "electron_density_of_states_mass_mₑ": 8.9, "effective_density_of_conduction_states_at_300_K_per_cm3": 6.7e+20, "conduction_bottom_at": "zone-boundary point k = (0.5, 0.5, 0)", "distance_to_the_next_conduction_band_eV": 0.01, "hole_mass_mₑ": "over 50", "hole_masses_by_direction_mₑ": {"at 12° from b": "over 50", "at 4° from [1−11]": "over 50", "at 11° from [10−1]": "over 50"}, "hole_density_of_states_mass_mₑ": 20, "effective_density_of_valence_states_at_300_K_per_cm3": 2.3e+21, "valence_top_at": "zone-boundary point k = (0, 0.5, 0)", "distance_to_the_next_valence_band_eV": 0.04}, "structure": {"cell": {"a": 8.411, "b": 8.423, "c": 10.236, "alpha": 71.09, "beta": 87.84, "gamma": 66.84}, "sites": [["Rb", "2i", 0.109, 0.2842, 0.3611], ["Rb", "2i", 0.363, 0.7628, 0.7369], ["N", "2i", -0.0012, 0.8129, 0.9841], ["N", "2i", 0.4987, 0.1696, 0.6356], ["Te", "2i", 0.1843, 0.7474, 0.3316], ["Te", "2i", 0.3249, 0.2759, 0.956], ["O", "2i", 0.0111, 0.7219, 0.1092], ["O", "2i", 0.1047, 0.8747, 0.9328], ["O", "2i", 0.135, 0.1558, 0.0942], ["O", "2i", 0.384, 0.1275, 0.6071], ["O", "2i", 0.3459, 0.9081, 0.3936], ["O", "2i", 0.4732, 0.2872, 0.6923], ["F", "2i", -0.0099, 0.3479, 0.6226], ["F", "2i", 0.0037, 0.9519, 0.3788], ["F", "2i", 0.1711, 0.5345, 0.8505], ["F", "2i", 0.2452, 0.6513, 0.5253], ["F", "2i", 0.2798, 0.3728, 0.1028], ["F", "2i", 0.3278, 0.4876, 0.3496], ["F", "2i", 0.4972, 0.6328, 0.0731], ["F", "2i", 0.5008, 0.0709, 0.104]], "relaxed_in": "r²SCAN", "starting_structure": "a calculated one from the Materials Project"}, "ground_state": {"method": "r²SCAN", "program": "dft", "energy_above_hull_meV_per_atom": 0, "magnetic_order": "none"}, "notes_on_the_results": {"notes": ["The valence band comes within 0.02 eV of its top at the zone-boundary point k = (0.5, 0.5, 0) too.", "Holes, whose edge lies at the zone-boundary point k = (0, 0.5, 0): 76 mₑ at 12° from b, 310 at 4° from [1−11] and 670 at 11° from [10−1], with a harmonic mean of 170. Their band comes within 0.02 eV of that edge at the zone-boundary point k = (0.5, 0.5, 0), where the gap counts as direct. Their density-of-states mass, with all bands and valleys, is 20.1 mₑ. At the edge's own wavevector, the next band lies 0.08 eV lower. Among the states within 0.1 eV of the edge, that vertical distance falls to about 0.04 eV."], "on_the_method": {"known_error": "We have no test on bands as narrow as its electrons' and holes', whose masses depend strongly on the functional, and whose real carriers often hop as small polarons."}}, "run_times": {"this_property": ["r²SCAN single point with band energies, 6 runs (40 atoms, 18 k-points): from 9 s (bands at 2 k-points) to 79 s (bands at 320 k-points) on 16 vCPUs, summing to 4.2 min.", "BoltzTraP2, band interpolation and Boltzmann transport (40 atoms, 8 bands, 328 irreducible k-points): 6 s on 4 vCPUs (AMD EPYC).", "Together these used 68 vCPU-minutes."]}}